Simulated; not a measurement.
{"material": "amorphous Si₀.₇P₀.₃O₂.₁₅ on 4H-SiC", "family": "amorphous insulators on GaN and silicon carbide", "design": {"channel": "4H-SiC", "host": "Si", "guest": "P", "share": 0.3, "nitrogen": 0}, "what": "one cell of amorphous Si₀.₇P₀.₃O₂.₁₅", "formula": "O73P10Si24", "method": "Quenched from the melt with the learned potential PET-MAD, which also gave the vibrations, and relaxed with its cell in r²SCAN (our DFT code). The gap with vibrations is from one snapshot, so its difference from the gap at rest is noisy. A gap is at Γ. It passes over one filled level for every 20 anions, and up to as many empty ones that are spread over fewer than ten atoms. The optical permittivity is from r²SCAN in VASP.", "check_against_measurements": {"summary": "Barriers for holes were compared with 18 photoemission values from three groups, mostly of simple oxides on GaN. A change of insulator within one group's values was 0.63 eV off, against 1.03 eV for predicting no change, but among the metal oxides alone it was hardly better than predicting no change. Barriers for electrons failed the same check (1.6 eV off, no better than no change), and oxynitrides, the interface's own dipole and the other properties are unchecked.", "properties": {"barrier for holes": {"bar": "missed, with an error in a change of 0.63 eV, where 0.5 was allowed and predicting no change gives 1.03", "least_change_taken_as_resolved": "0.65 eV"}}, "failed": {"barrier for electrons": "an error in a change of 1.63 eV, against a bar of 0.50 and 1.60 for predicting no change"}}, "known_limit": "Against 12 measured cases on GaN and SiC, ten of this method's conduction edges were within about 0.8 eV, as often high as low. MgO's was about 3 eV too low, and that of an oxide of Al and Ti 1.5 eV too high. So a change in the barrier for electrons between insulators was no better than predicting none.", "caveats": ["By our own rule, a cell is partly crystallised if its cations' strongest Bragg peak is over half a perfect crystal's. Glassy ones have 0.15 to 0.4 of it, and some lie between.", "The hybrid's gaps of these glasses can miss those of real films by about 2 eV either way. Silica's is 9.9 eV against a measured 8.9 (Afanas'ev and Stesmans, 2000), and MgO's barriers on GaN are 2.3 eV for holes and 0.1 for electrons, against a measured 1.2 and 2.8 (Supardan and colleagues, 2019)."], "quench_ps": 13.8, "partly_crystallised": false, "density_g_cm3": 2.069, "optical_permittivity_zz": 2.014, "gap_ev": {"r2scan": 5.499, "hse06": 6.618, "dielectric_dependent_pbe0": 9.961, "dielectric_dependent_pbe0_with_vibrations": 9.612}, "cations": {"P": {"anions_around": 4.0, "median_bond_angstrom": 1.565}, "Si": {"anions_around": 4.042, "median_bond_angstrom": 1.621}}, "largest_force_left_ev_angstrom": 0.046, "structure_from_learned_potential": {"lattice_angstrom": [[12.027, 0.0, 0.0], [0.0, 12.027, 0.0], [0.0, 0.0, 12.027]], "sites_fractional": [["P", 0.7277, 0.8445, 0.8578], ["O", 0.0198, 0.7796, 0.4192], ["O", 0.5287, 0.2885, 0.7936], ["P", 0.1801, 0.9591, 0.5713], ["O", 0.6389, 0.1886, 0.9586], ["O", 0.2817, 0.0478, 0.0237], ["O", 0.588, 0.6962, 0.6514], ["O", 0.0455, 0.2853, 0.0277], ["O", 0.7751, 0.722, 0.842], ["O", 0.0713, 0.6842, 0.012], ["O", 0.7492, 0.555, 0.1358], ["O", 0.2991, 0.2074, 0.1735], ["O", 0.8116, 0.6982, 0.3054], ["O", 0.1237, 0.9737, 0.4549], ["Si", 0.9994, 0.7572, 0.1019], ["P", 0.067, 0.6822, 0.3466], ["O", 0.323, 0.3633, 0.8039], ["O", 0.2816, 0.0478, 0.5695], ["P", 0.6685, 0.6133, 0.6153], ["Si", 0.4957, 0.6031, 0.9919], ["O", 0.0731, 0.1629, 0.839], ["P", 0.8588, 0.2285, 0.7723], ["Si", 0.1421, 0.0995, 0.7472], ["O", 0.3844, 0.6165, 0.2931], ["O", 0.7189, 0.0237, 0.5679], ["O", 0.9334, 0.2924, 0.703], ["O", 0.7887, 0.509, 0.9309], ["Si", 0.7202, 0.5987, 0.8499], ["O", 0.2731, 0.2389, 0.4738], ["O", 0.2435, 0.6265, 0.1311], ["O", 0.7424, 0.4727, 0.3703], ["O", 0.5044, 0.2687, 0.1095], ["Si", 0.7768, 0.9757, 0.4562], ["Si", 0.7707, 0.0742, 0.2224], ["O", 0.0322, 0.7069, 0.2228], ["Si", 0.3752, 0.3061, 0.1293], ["O", 0.7373, 0.2767, 0.7793], ["O", 0.5206, 0.889, 0.2648], ["O", 0.7668, 0.6626, 0.5401], ["Si", 0.452, 0.5159, 0.2388], ["P", 0.7782, 0.4645, 0.0511], ["O", 0.0861, 0.4771, 0.0913], ["P", 0.0104, 0.4082, 0.0118], ["Si", 0.7347, 0.0286, 0.6997], ["Si", 0.0047, 0.1762, 0.9524], ["Si", 0.3258, 0.0365, 0.8989], ["O", 0.7578, 0.0653, 0.3575], ["Si", 0.1566, 0.5838, 0.0379], ["O", 0.8832, 0.2151, 0.9021], ["O", 0.3368, 0.8105, 0.2029], ["Si", 0.2863, 0.6907, 0.2419], ["Si", 0.0119, 0.9155, 0.4041], ["Si", 0.3189, 0.4392, 0.9158], ["O", 0.623, 0.6523, 0.3859], ["Si", 0.3996, 0.2548, 0.7766], ["O", 0.2202, 0.5309, 0.9314], ["O", 0.6123, 0.6076, 0.9258], ["O", 0.1954, 0.709, 0.3385], ["O", 0.3594, 0.0121, 0.2229], ["O", 0.895, 0.0848, 0.1785], ["O", 0.6895, 0.3744, 0.0611], ["O", 0.4067, 0.9299, 0.8882], ["O", 0.0184, 0.0705, 0.0242], ["O", 0.1389, 0.0549, 0.1908], ["O", 0.5982, 0.8295, 0.8583], ["O", 0.2286, 0.0191, 0.8099], ["O", 0.5413, 0.9102, 0.0534], ["O", 0.5065, 0.5599, 0.1209], ["O", 0.7124, 0.9609, 0.1798], ["Si", 0.2629, 0.0797, 0.153], ["O", 0.3836, 0.1537, 0.864], ["O", 0.3775, 0.4084, 0.2158], ["O", 0.6587, 0.7525, 0.1565], ["O", 0.8917, 0.4124, 0.0806], ["O", 0.8439, 0.1027, 0.733], ["O", 0.9998, 0.449, 0.8987], ["O", 0.7742, 0.9038, 0.9525], ["O", 0.4302, 0.5125, 0.9205], ["O", 0.9073, 0.9553, 0.4797], ["O", 0.0905, 0.0185, 0.6516], ["O", 0.9931, 0.9425, 0.2783], ["O", 0.6984, 0.1799, 0.1733], ["O", 0.3916, 0.2108, 0.6476], ["O", 0.0377, 0.572, 0.3852], ["O", 0.6306, 0.0881, 0.7629], ["P", 0.6371, 0.5216, 0.4038], ["Si", 0.0122, 0.0086, 0.1528], ["O", 0.3182, 0.3509, 0.0164], ["O", 0.5351, 0.4746, 0.3403], ["O", 0.1946, 0.2022, 0.6737], ["O", 0.0193, 0.8854, 0.0867], ["Si", 0.7743, 0.6868, 0.1761], ["O", 0.2121, 0.8483, 0.6046], ["Si", 0.6299, 0.208, 0.826], ["Si", 0.4947, 0.8487, 0.9447], ["Si", 0.6322, 0.2464, 0.0793], ["P", 0.283, 0.1811, 0.5787], ["O", 0.6193, 0.5145, 0.5381], ["O", 0.3588, 0.8917, 0.3989], ["O", 0.7507, 0.9001, 0.7418], ["O", 0.8688, 0.7234, 0.0905], ["P", 0.3908, 0.9021, 0.2833], ["O", 0.4453, 0.7276, 0.9803], ["O", 0.7218, 0.8534, 0.4293], ["Si", 0.7376, 0.7222, 0.4171], ["Si", 0.6102, 0.8794, 0.1632], ["O", 0.7196, 0.5507, 0.7212]]}, "structure_after_r2scan": {"lattice_angstrom": [[12.489, 0.106, 0.139], [0.106, 11.923, 0.119], [0.139, 0.119, 11.6]], "sites_fractional": [["P", 0.7179, 0.8426, 0.8552], ["O", 0.0209, 0.777, 0.4274], ["O", 0.5364, 0.2895, 0.776], ["P", 0.1706, 0.9727, 0.5822], ["O", 0.6384, 0.204, 0.9595], ["O", 0.2919, 0.0388, 0.0281], ["O", 0.5808, 0.6897, 0.6516], ["O", 0.0247, 0.2842, 0.047], ["O", 0.7642, 0.7188, 0.8441], ["O", 0.0765, 0.6761, 0.0109], ["O", 0.7427, 0.5702, 0.1319], ["O", 0.3079, 0.1965, 0.1812], ["O", 0.8101, 0.7077, 0.3001], ["O", 0.1104, 0.976, 0.4655], ["Si", 0.004, 0.7516, 0.1003], ["P", 0.066, 0.6772, 0.3545], ["O", 0.3333, 0.3563, 0.8023], ["O", 0.2699, 0.0562, 0.5576], ["P", 0.6632, 0.6107, 0.6129], ["Si", 0.49, 0.601, 0.9882], ["O", 0.087, 0.2026, 0.8435], ["P", 0.8604, 0.222, 0.7665], ["Si", 0.1489, 0.1329, 0.7476], ["O", 0.3743, 0.6038, 0.305], ["O", 0.7175, 0.032, 0.5626], ["O", 0.9342, 0.2817, 0.6907], ["O", 0.7873, 0.5078, 0.929], ["Si", 0.7138, 0.5946, 0.8492], ["O", 0.3007, 0.2475, 0.4586], ["O", 0.2402, 0.6131, 0.1358], ["O", 0.7396, 0.4721, 0.3547], ["O", 0.5135, 0.2627, 0.1305], ["Si", 0.7783, 0.9756, 0.4536], ["Si", 0.775, 0.0745, 0.2106], ["O", 0.0269, 0.699, 0.228], ["Si", 0.3854, 0.2958, 0.1422], ["O", 0.744, 0.2756, 0.7749], ["O", 0.5138, 0.8805, 0.2587], ["O", 0.7581, 0.6646, 0.537], ["Si", 0.4468, 0.5086, 0.2458], ["P", 0.7738, 0.4712, 0.0569], ["O", 0.0763, 0.4735, 0.1049], ["P", 0.9995, 0.4103, 0.0256], ["Si", 0.7352, 0.0291, 0.698], ["Si", 0.0075, 0.1834, 0.953], ["Si", 0.3342, 0.0415, 0.8973], ["O", 0.7745, 0.0661, 0.35], ["Si", 0.1546, 0.5716, 0.0432], ["O", 0.888, 0.2072, 0.8992], ["O", 0.3377, 0.7968, 0.2022], ["Si", 0.2823, 0.6797, 0.2467], ["Si", 0.008, 0.9135, 0.4117], ["Si", 0.3242, 0.4326, 0.9171], ["O", 0.6246, 0.6547, 0.3756], ["Si", 0.4126, 0.2503, 0.7738], ["O", 0.2167, 0.5086, 0.9384], ["O", 0.6061, 0.5952, 0.9241], ["O", 0.1887, 0.7061, 0.3401], ["O", 0.3465, 0.9975, 0.2405], ["O", 0.8924, 0.0657, 0.1546], ["O", 0.6851, 0.3858, 0.0715], ["O", 0.4016, 0.9267, 0.8726], ["O", 0.0341, 0.0689, 0.0132], ["O", 0.1397, 0.0539, 0.1889], ["O", 0.5938, 0.8295, 0.8484], ["O", 0.2386, 0.0548, 0.8084], ["O", 0.534, 0.919, 0.0426], ["O", 0.496, 0.5552, 0.1217], ["O", 0.6914, 0.9794, 0.1761], ["Si", 0.2637, 0.0717, 0.16], ["O", 0.4075, 0.1516, 0.8723], ["O", 0.3795, 0.3974, 0.2315], ["O", 0.6656, 0.7672, 0.144], ["O", 0.8826, 0.4216, 0.0951], ["O", 0.8424, 0.0959, 0.7312], ["O", 0.9938, 0.4507, 0.9071], ["O", 0.7562, 0.9027, 0.9537], ["O", 0.4205, 0.5202, 0.913], ["O", 0.9002, 0.944, 0.4869], ["O", 0.0912, 0.0451, 0.6633], ["O", 0.9954, 0.9467, 0.2815], ["O", 0.7165, 0.1928, 0.1714], ["O", 0.3918, 0.1969, 0.6476], ["O", 0.0414, 0.5669, 0.4007], ["O", 0.6362, 0.0888, 0.7672], ["P", 0.639, 0.5221, 0.3947], ["Si", 0.0186, 0.0048, 0.1467], ["O", 0.341, 0.3441, 0.0215], ["O", 0.5383, 0.4743, 0.3401], ["O", 0.199, 0.2259, 0.656], ["O", 0.0306, 0.8796, 0.0852], ["Si", 0.7766, 0.7001, 0.1663], ["O", 0.2017, 0.8637, 0.628], ["Si", 0.6351, 0.2134, 0.8214], ["Si", 0.4906, 0.8511, 0.9353], ["Si", 0.636, 0.2549, 0.0863], ["P", 0.2901, 0.1885, 0.5682], ["O", 0.6226, 0.5118, 0.5334], ["O", 0.3667, 0.8585, 0.4093], ["O", 0.7492, 0.897, 0.7354], ["O", 0.8769, 0.7272, 0.0832], ["P", 0.3895, 0.8832, 0.2884], ["O", 0.448, 0.7295, 0.979], ["O", 0.7156, 0.8594, 0.4254], ["Si", 0.7309, 0.7272, 0.4113], ["Si", 0.6038, 0.8886, 0.1541], ["O", 0.7173, 0.546, 0.718]]}, "run_times": ["r²SCAN and HSE06 on the channel's crystal in our DFT code (8 atoms): 8 s on 16 vCPUs (Intel Xeon).", "melt, quench and vibrations of the glass with PET-MAD, 6 runs (107 atoms): 1,689 to 2,292 s each on 4 vCPUs (AMD EPYC).", "r²SCAN relaxation of the glass in our DFT code, 6 runs (107 atoms): 137 to 376 s each on 16 vCPUs (AMD EPYC).", "levels of the glass in our DFT code, once with HSE06 and twice with dielectric-dependent PBE0, 6 runs (107 atoms): 205 to 397 s each on 16 vCPUs (AMD EPYC, Intel Xeon).", "melt and quench of the insulator on the channel with PET-MAD, 10 runs (284 atoms): 713 to 10,045 s each on 16 vCPUs (AMD EPYC, Intel Xeon).", "r²SCAN relaxation of the stack in our DFT code, 10 runs (380 atoms): 140 to 341 s each on 16 vCPUs (AMD EPYC, Intel Xeon)."]}